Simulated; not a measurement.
{"formula": "Cs6OBr4", "space_group": "R-3c", "property": "relaxed structure and formation energy", "method": {"name": "r²SCAN+rVV10", "program": "dft", "known_error": "On compounds with a large volume per atom in our tests, it missed measured formation enthalpies by 0.06 eV per atom and volumes by 1.7% on average. Its competing phases and elements may have used any of our builds. Put on one zero, their energies agreed within 0.13 meV per atom in nine of ten, but about one magnetic run in fifty ended in another state."}, "notes": ["A learned potential took the relaxation's first steps, and DFT finished it. No distortion of lower symmetry was looked for, except any that an order of spins or orbitals brings, so the crystal may be unstable against one.", "The hull is built from a list of measured and predicted phases of these elements, in the same method. Most of those were relaxed by a learned potential and then loosely by DFT, which in a few left the potential's cell as it was.", "A label such as Br1 counts that element's sites, in the structure's order.", "The formation energy is relative to bcc Cs, O₂ molecules and solid Br₂.", "Our list of phases has no other structure of this formula, so none was compared.", "The relaxed crystal is itself among the listed phases, one from the Materials Project.", "The gap in r²SCAN+rVV10 is typically 20 to 30% too narrow, by our tests."], "structure": {"cell": {"a": 13.503, "c": 17.345}, "sites": [["Cs", "36f", 0.0284, 0.1851, 0.4041], ["O", "6b", 0, 0, 0], ["Br", "6a", 0, 0, 0.25], ["Br", "18e", 0.3761, 0, 0.25]], "relaxed_in": "r²SCAN+rVV10", "before_relaxation": {"source": "a calculated one from the Materials Project", "space_group": "R-3c", "cell": {"a": 13.767, "c": 17.494}, "sites": [["Cs", "36f", 0.0288, 0.1836, 0.4038], ["O", "6b", 0, 0, 0], ["Br", "6a", 0, 0, 0.25], ["Br", "18e", 0.3776, 0, 0.25]]}}, "values": {"formation_energy_eV_per_atom": -1.828, "energy_above_hull_meV_per_atom": 12, "cohesive_energy_eV_per_atom": 3.05, "band_gap_eV": 2.31, "gap_is_direct": true, "least_direct_gap_eV": 2.31, "density_g_per_cm3": 4.12, "volume_Å3_per_atom": 41.5, "magnetic_order": "none", "dimensions_of_bonding": 3, "is_polar": false, "nearest_neighbours_Å": {"Cs–O": 2.86, "Cs–Br": 3.55}, "neighbours": {"Cs": "1 O at 2.86 Å and 5 Br at 3.55 to 3.86 Å [CsOBr₅ octahedron, angles 84 to 105°]", "O": "6 Cs at 2.86 Å", "Br1": "6 Cs at 3.55 Å", "Br2": "8 Cs at 3.63 to 3.86 Å"}, "lowest_mixture_of_other_formulas": [{"formula": "CsBr", "space_group": "Pm-3m", "share_of_atoms": 0.545, "formation_energy_eV_per_atom": -2.06, "structure_is_from": "the Materials Project"}, {"formula": "Cs3OBr", "space_group": "P6_3/mmc", "share_of_atoms": 0.455, "formation_energy_eV_per_atom": -1.576, "structure_is_from": "the Materials Project"}], "energy_above_that_mixture_meV_per_atom": 12}, "notes_on_the_results": {"notes": ["No moments survive from a start with parallel spins.", "The band gap is direct, at Γ."]}, "run_times": {"relaxation_and_ground_state": ["The learned potential PET-MAD, first guess at the structure, which DFT may not use (22 atoms): 9 s on 4 vCPUs (AMD EPYC).", "r²SCAN+rVV10 single point (22 atoms, 3×3×3 k-mesh, spin-polarised): 31 s on 4 vCPUs (Intel Xeon 6975P-C).", "r²SCAN+rVV10 relaxation (22 atoms, 3×3×3 k-mesh, 5 steps): 4 s on one H100 GPU.", "r²SCAN+rVV10 relaxation (22 atoms, 54 k-points, 2 steps): 31 s on 4 vCPUs (AMD EPYC).", "r²SCAN+rVV10 single point with band energies, 2 runs (22 atoms, 3×3×3 k-mesh): 26 s (bands at 9 k-points) and 37 s (bands at 24 k-points) on 4 vCPUs (Intel Xeon).", "Together these used 8.9 vCPU-minutes and 4 s of an H100."]}}